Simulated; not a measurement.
{"formula": "SrGeN", "space_group": "P4/nmm", "property": "optical response and colour of a metal", "method": {"name": "r²SCAN", "program": "dft", "known_error": "In our tests on 21 metals, its reflectance near 633 nm missed the measured one by 4 percentage points in the median, but by 19 to 28 in copper, TiN and AuAl₂, and in an earlier test by 38 in VN."}, "notes": ["The spectrum is that of independent particles, without local fields or spin–orbit coupling. The free electrons' damping isn't calculated, but taken as 0.1 eV. The transitions between bands are smeared by 0.1 eV, and their lifetimes, which would smooth peaks and dips, are left out.", "The lowest plasmon is taken as the first energy at which ε₁ rises through zero with an ε₂ under 2, or under 5 if that zero is sharp. The strongest peak of energy loss can lie far higher."], "structure": {"origin_choice": 2, "cell": {"a": 3.874, "c": 7.436}, "sites": [["Sr", "2c", 0.25, 0.25, 0.1643], ["Ge", "2c", 0.25, 0.25, 0.5737], ["N", "2c", 0.25, 0.25, 0.8185]], "relaxed_in": "r²SCAN", "starting_structure": "a calculated one, made by putting other elements into a structure from the Materials Project or the Crystallography Open Database and relaxing it with the learned potential PET-OMat"}, "values": {"unscreened_plasma_energy_of_free_electrons_eV": 5.09, "least_unscreened_plasma_energy_over_polarisations_eV": 1.84, "polarisation_of_plasmon_and_onset": "across c", "lowest_plasmon_eV": 2.77, "interband_onset_eV": null, "width_of_clear_window_above_plasmon_eV": 0.0, "reflectance_percent": {"450 nm": 27, "550 nm": 61, "633 nm": 64, "650 nm": 64}, "permittivity_at_633_nm": {"ε1": 0.29, "ε2": 1.7}, "interband_ε2": {"0.5 eV": 6.2, "0.75 eV": 2.7, "1 eV": 2.7, "1.25 eV": 4.5, "1.5 eV": 2.7, "2 eV": 1.3, "3 eV": 5.3, "5 eV": 6.4}, "colour_CIELAB": {"L*": 82, "a*": -8, "b*": 31, "C*": 32}, "sunlight_absorbed_by_an_opaque_piece_percent": 42, "daylight_through_a_10_nm_film_percent": 58, "width_of_hyperbolic_range_eV": 1.86, "absorption_of_a_small_sphere_in_water_um2_per_um3": {"400 to 700 nm": 41, "700 to 1350 nm": 3.5}, "mean_interband_ε2_from_800_to_2500_nm": 3.6}, "ground_state": {"method": "r²SCAN", "program": "dft", "energy_above_hull_meV_per_atom": 56, "magnetic_order": "none"}, "notes_on_the_results": {"notes": ["A reflectance is a flat surface's at normal incidence, and the colour is that of its mirror reflection in daylight. They and ε are means over polarisations. The film is free-standing, and the sunlight is AM1.5G. The sphere is far smaller than the wavelength, and a value for a range is a mean over photon energy.", "The crystal is so anisotropic that the film is calculated from the whole tensor of ε, and not from its mean. The film's value is the daylight that passes through flat grains which are much wider than the wavelength, averaged over all their orientations, for unpolarised light that falls face on. A single crystal 10 nm thick would pass 47 to 77%, depending on its orientation. A film whose grains are far smaller than its thickness would pass 52%, by Bruggeman's effective medium. We haven't tested either model of the grains against a measured film, and grains of a size between them can give a value outside both.", "The free electrons' plasma energy is 5.09 eV (6.1 across c and 1.8 along c). The plasmon is given for light polarised across c, where the crystal conducts best. With the transitions between bands, the lowest plasmon lies at 2.77 eV, where that polarisation's ε₁ rises through zero and ε₂, with the free electrons' part, is 1.3. By axis, the lowest plasmons are: 2.77 eV across c and 0.57 eV along c.", "Up to 8 eV, the mean ε₂ of the transitions between bands has local peaks of 4.8 at 1.2 eV, 6.0 at 2.6 eV and 6.7 at 5.6 eV. For light polarised across c, the ε₂ of the transitions between bands is already over 1 at 0.3 eV, the lowest energy that is looked at, so no onset is given. It is over 1 at the plasmon, so no clear window, in which it would stay under 1, opens there.", "At 633 nm, by axis, ε is −6.6 + 2.5i across c and 14 + 0.21i along c. Depending on the polarisation, it reflects 79% across c and 34% along c, a contrast of 45 points.", "Between 0.5 and 5 eV, a small sphere of it in water absorbs with its most prominent peak at 2.31 eV, where its cross-section for each volume is 98 μm² per μm³ and ε is −3.3 + 1.7i for the polarisation that absorbs most. The sphere's plasmon needs ε₁ near −3.5 and a small ε₂.", "From 0.62 eV to 2.48 eV the crystal is hyperbolic: ε₁ is negative for one polarisation and positive for another, and in both larger in size than ε₂. The loss matters least at 0.88 eV, where ε is −42 + 8.1i across c and 6.0 + 0.54i along c. Its lower end is set by the positive ε₁, and just beyond it ε is 1.2 + 1.5i along c. Its upper end is set by the positive ε₁, and just beyond it ε is 15 + 16i along c."]}, "run_times": {"this_property": ["r²SCAN single point with independent-particle optics (6 atoms, 512 k-points, 74 bands, k·p interpolation between the k-points): 37 s on 4 vCPUs (Intel Xeon)."]}}